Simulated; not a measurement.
{"formula": "PuMgAsN", "space_group": "R-3m", "property": "band gap", "method": {"name": "HSE06, without phonons or spin–orbit coupling", "program": "dft", "known_error": "We have no test on such magnets, and in our tests on four magnetic dioxides of actinides HSE06 missed the measured gap by 0.3 eV on average."}, "notes": ["The least direct gap is taken within one spin.", "HSE06's band edges were sought on its k-mesh, at points where the ground state's bands lie at or near their edges, and where its own levels pointed to a narrower gap. So a place that symmetry doesn't fix is usually taken from those bands, and is only rough.", "HSE06 with spin–orbit coupling isn't set up here for magnets.", "Spin–orbit coupling, which is left out, splits a partly filled f shell, and may change this gap markedly.", "Coordinates of k are in the reciprocal axes of the conventional cell.", "The remaining notes are on the crystal's structure and ground state.", "A partly filled 5f shell has several states in r²SCAN, and a calculation can end in one that is up to 0.1 eV per atom above the lowest, with another gap and another ranking of the magnetic orders. In our tests, r²SCAN's volumes for metals with moments on plutonium ran from 6% too small to 10% too large.", "The ground state's moments on plutonium are the spins alone, without the orbital moments that spin–orbit coupling brings. The real moments on plutonium, and their order, may be quite different, and in many such metals they vanish.", "DFT can miss strong correlation in the 5f bands of plutonium, so the real states at the Fermi level may be quite different.", "r²SCAN can give a metal moments that are too large, or that the real one lacks, and can choose the wrong order."], "caution": "Some of these results are doubtful; see the notes after them.", "values": {"band_gap_eV": 0.45, "gap_type": "indirect", "valence_top_at": "zone-boundary point k = (0, 0, 1.5)", "conduction_bottom_at": "near k = (0, 0.05, 0.17)", "least_direct_gap_eV": 0.51, "least_direct_gap_at": "Γ", "band_gap_with_spin_orbit_eV": null}, "structure": {"cell": {"a": 4.062, "c": 31.542}, "sites": [["Pu", "6c", 0, 0, 0.124], ["Mg", "6c", 0, 0, 0.303], ["As", "6c", 0, 0, 0.3918], ["N", "6c", 0, 0, 0.1935]], "relaxed_in": "r²SCAN", "starting_structure": "a calculated one from the Alexandria database"}, "ground_state": {"method": "r²SCAN", "program": "dft", "energy_above_hull_meV_per_atom": 72, "band_gap_eV": 0.0, "band_gap_with_spin_orbit_eV": 0.0, "magnetic_order": "ferromagnetic"}, "notes_on_the_results": {"notes": ["At their nearest, the two edges' k-points lie 0.28 Å⁻¹ apart.", "Both edges belong to the majority spin.", "HSE06's state is the lower of two that were found with the d or f orbitals filled differently, by 24 meV per atom."]}, "run_times": {"this_property": ["HSE06 single point with band energies, 3 runs (8 atoms, 98 k-points, bands at 7 k-points, spin-polarised): 4.5 to 52 min each on 16 vCPUs (Intel Xeon), summing to 94 min.", "PBEsol+U single point, 2 runs (8 atoms, 16 k-points, spin-polarised): 7 to 12 s each on 4 vCPUs (Intel Xeon).", "PBEsol+U search for the lowest filling of the orbitals (8 atoms, 16 k-points, spin-polarised, light settings): 3.1 min on 4 vCPUs (Intel Xeon).", "Together these used 25 vCPU-hours."]}}